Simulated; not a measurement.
{"formula": "BiCuO3", "space_group": "P2_1/c", "property": "lattice thermal conductivity", "of": {"temperature_K": 600}, "method": {"name": "the phonons' Boltzmann equation with three-phonon, four-phonon and isotope scattering, and wave-like tunnelling between branches, on forces from r²SCAN", "program": "The DFT code, phono3py 4.13 and FourPhonon 1.3, with our own scripts for the force constants", "known_error": "In our test of r²SCAN near 300 K on 7 crystals with such strongly damped phonons, it was typically a factor of 1.4 from the measured value, and mostly too low."}, "notes": ["The crystal is taken as perfectly ordered, and any mixing of its elements on one kind of site, as in a solid solution, would usually lower the conductivity, and greatly if their masses differ widely.", "The conductivity is a mean over directions, for the perfect lattice as it is at 0 K, whether or not that survives to this temperature.", "The force constants were fitted to the forces in 70 randomly displaced supercells, with Born charges found by perturbation theory with r²SCAN.", "The strongest bonds set the cubic forces' share, which says little of a loosely held atom.", "The carriers' medians are weighted by the heat that each mode carries, and that of the free path needn't be the product of the other two. These medians follow whichever modes still carry the heat, so more scattering can raise them.", "The carriers' speed along a direction is only its part that way, and the figures that name no direction are of the mean.", "Branches are counted from the lowest at each wavevector.", "The phonons' mesh has 315 wavevectors, and a listed mode's share of the heat is that of all its equivalent wavevectors together. The modes nearest Γ also stand for the longer waves that the mesh misses, so their shares, and those of the lowest frequencies, depend on the mesh.", "Tunnelling between branches is in the conductivity, and is left out of the shares of the heat and of the medians.", "Wavevectors q are in the reciprocal axes of the conventional cell.", "The vibrations are calculated without spin–orbit coupling, which can shift them with such heavy atoms.", "The remaining notes are on the crystal's structure and ground state.", "r²SCAN binds monovalent Cu in oxides too weakly against divalent Cu and the metal, by about 0.1 eV for each Cu atom in our test against measurement. So it makes Cu₂O unstable against CuO and Cu, though the real one is stable.", "r²SCAN puts Cu's and Ag's filled d levels too high, so such a compound's gap is typically 0.8 to 1.5 eV too narrow, and can close."], "caution": "Some of these results are doubtful; see the notes after them.", "structure": {"cell": {"a": 6.243, "b": 5.168, "c": 8.63, "beta": 102.12}, "sites": [["Bi", "4e", 0.1897, 0.2059, 0.1538], ["Cu", "4e", 0.4043, 0.7162, 0.0534], ["O", "4e", 0.13, 0.6886, 0.5639], ["O", "4e", 0.3147, 0.0999, 0.4556], ["O", "4e", 0.4975, 0.0002, 0.8292]], "relaxed_in": "r²SCAN", "starting_structure": "a calculated one from the Alexandria database"}, "values": {"conductivity_W_per_m_K": 1.7, "conductivity_by_axis_W_per_m_K": {"a": 1.8, "b": 2.3, "c": 1.0}, "principal_conductivities_W_per_m_K": [1.0, 1.9, 2.3], "isotopically_pure_conductivity_W_per_m_K": 1.7, "conductivity_in_100_nm_grains_W_per_m_K": 1.4, "conductivity_by_axis_within_one_100_nm_grain_W_per_m_K": {"a": 1.5, "b": 1.9, "c": 0.84}, "frequency_below_which_heat_is_carried_in_100_nm_grains_cm-1": {"50%": 46, "90%": 236}, "percent_of_heat_by_the_lowest_three_branches_in_100_nm_grains": 56, "lattice_thermal_diffusivity_mm2_per_s": 0.6, "isochoric_heat_capacity_MJ_per_m3_K": 2.85, "heat_carriers": {"median_free_path_nm": 12, "median_speed_km_per_s": 1.7, "median_lifetime_ps": 6.9, "percent_of_heat_capacity_that_carries_half_the_heat": 0.88}, "heat_carriers_along_the_best_direction": {"median_speed_km_per_s": 1.4, "median_lifetime_ps": 5.2, "percent_of_heat_capacity_that_carries_half_the_heat": 0.71}, "heat_carriers_along_the_worst_direction": {"median_speed_km_per_s": 1.3, "median_lifetime_ps": 11, "percent_of_heat_capacity_that_carries_half_the_heat": 0.23}, "frequency_below_which_heat_is_carried_cm-1": {"50%": 38, "90%": 195}, "percent_of_heat_by_frequency_cm-1": {"0 to 50": 63, "50 to 100": 21, "100 to 150": 4, "150 to 200": 3, "200 to 250": 2, "250 to 300": 2, "300 to 350": 1, "over 350": 5}, "percent_of_heat_by_branch": {"1": 21, "2": 23, "3": 20, "4": 5, "5": 7, "6": 3, "7 to 60": 22}, "modes_that_carry_the_most_heat": [{"branch": 3, "at": "q = (0, 1/9, 0)", "equivalent_wavevectors": 2, "frequency_cm-1": 26, "speed_km_per_s": 3.5, "lifetime_ps": 33, "percent_of_heat": 4.9}, {"branch": 2, "at": "q = (1/7, 0, 0)", "equivalent_wavevectors": 2, "frequency_cm-1": 17, "speed_km_per_s": 2.2, "lifetime_ps": 40, "percent_of_heat": 2.7}, {"branch": 2, "at": "q = (0, 1/9, 0)", "equivalent_wavevectors": 2, "frequency_cm-1": 17, "speed_km_per_s": 2.4, "lifetime_ps": 33, "percent_of_heat": 2.3}, {"branch": 1, "at": "q = (1/7, 1/9, 0)", "equivalent_wavevectors": 4, "frequency_cm-1": 19, "speed_km_per_s": 1.7, "lifetime_ps": 32, "percent_of_heat": 2.1}, {"branch": 2, "at": "q = (1/7, 0, −1/5)", "equivalent_wavevectors": 2, "frequency_cm-1": 23, "speed_km_per_s": 2.3, "lifetime_ps": 30, "percent_of_heat": 2.0}, {"branch": 3, "at": "q = (0, 1/9, 1/5)", "equivalent_wavevectors": 4, "frequency_cm-1": 34, "speed_km_per_s": 2.8, "lifetime_ps": 11, "percent_of_heat": 1.9}, {"branch": 1, "at": "q = (1/7, 0, 0)", "equivalent_wavevectors": 2, "frequency_cm-1": 16, "speed_km_per_s": 1.9, "lifetime_ps": 38, "percent_of_heat": 1.9}, {"branch": 3, "at": "q = (0, 0, 1/5)", "equivalent_wavevectors": 2, "frequency_cm-1": 27, "speed_km_per_s": 3.5, "lifetime_ps": 11, "percent_of_heat": 1.9}], "heat_capacity_weighted_anharmonic_linewidth_percent_of_frequency": 4.3, "cubic_forces_at_classical_thermal_displacements_percent_of_harmonic": 22, "four_phonon_percent_of_heat_carrying_phonons_scattering": 14, "tunnelling_percent_of_conductivity": 21}, "ground_state": {"method": "r²SCAN", "program": "dft", "energy_above_hull_meV_per_atom": 52, "magnetic_order": "none"}, "notes_on_the_results": {"notes": ["The direction of the lowest principal value lies 2° from c.", "The conductivity would be 14% higher without four-phonon scattering, and unchanged in the relaxation-time approximation.", "Our own correction for the longest sound waves, which phono3py's mesh samples poorly, gives 12% of the conductivity.", "The grains' walls are taken to scatter every phonon. The conductivity in grains includes 0.36 W/(m K) of tunnelling, which was calculated again with the walls' scattering added to the modes' widths. The values by axis within one grain include tunnelling.", "Tunnelling isn't calculated again for the mean values without four-phonon scattering and with one isotope of each element, but is held at 0.36 W/(m K).", "By the fitted force constants, the lowest optical mode at Γ is 42 cm⁻¹, moving the atoms mostly along b, with 69% of its kinetic energy on Bi, 20% on Cu and 11% on O; and the lowest mode of the waves that double the cell, at q = (0, 0, 1/2), is 31 cm⁻¹, with 66% of its kinetic energy on Bi, 20% on Cu and 13% on O. Under 40 cm⁻¹ the fit can be off by tens of cm⁻¹, and can hide a weak instability. A mode can be low because its atoms are heavy, so these shares needn't show which atom is held most loosely.", "At 600 K its phonons are strongly damped. Heat then also shifts their frequencies, which is left out, and can change the value by a third or more.", "A separate calculation of its harmonic spectrum, by frozen waves, found no imaginary mode at its own wavevectors."]}, "run_times": {"this_property": ["Drawing of randomly displaced supercells: 2 s on 4 vCPUs (Intel Xeon).", "r²SCAN single point, 74 runs: from 7 s (60 atoms, 2×2×2 k-mesh) to 79 s (100 atoms, 8 k-points) on 16 vCPUs, summing to 30 min.", "r²SCAN DFPT permittivity and Born charges with their ground state (20 atoms, 80 k-points, further k-points of its own for the field's response): 27 s on 16 vCPUs (AMD EPYC).", "phono3py and FourPhonon, phonon Boltzmann transport with three-phonon scattering and randomly sampled four-phonon processes, after a fit of force constants to given forces (20 atoms, 315 three-phonon q-points): 5.5 min on 16 vCPUs (AMD EPYC).", "Together these used 9.7 vCPU-hours."]}}